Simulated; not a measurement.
{"formula": "BeS", "space_group": "F-43m", "property": "point defect", "of": {"defect": "V on Be's site"}, "method": {"name": "HSE06 supercell at one k-point, with the atoms held where r²SCAN left them after a search in PBEsol, and corrected for its size", "program": "VASP 6.6.1, with our DFT code for the band gap and the permittivities, and pydefect 0.10.1 for the correction", "known_error": "Twelve levels of V to Ni in five semiconductors, none an oxide or halide, lay 0.2 eV too near the valence band on average and up to 0.75."}, "notes": ["Where V has a partly filled d or f shell, its levels are less sure, since its structures and spins are r²SCAN's, and a hybrid too can misplace such a shell.", "Only the nearest neighbours are listed, so longer bonds may be left out.", "The remaining notes are on the crystal's structure and ground state.", "The gap in r²SCAN is typically 20 to 30% too narrow, by our tests."], "caution": "Some of these results are doubtful; see the notes after them.", "values": {"host_band_gap_eV": 4.09, "stable_charges": [1, 0, -1], "transition_levels": [{"charges": "+1/0", "above_valence_band_eV": 2.09, "below_conduction_band_eV": 2.0}, {"charges": "0/-1", "above_valence_band_eV": 4.01, "below_conduction_band_eV": 0.08}]}, "structure": {"cell": {"a": 4.869}, "sites": [["Be", "4a", 0, 0, 0], ["S", "4c", 0.25, 0.25, 0.25]], "relaxed_in": "r²SCAN", "starting_structure": "a measured one from the Crystallography Open Database"}, "ground_state": {"method": "r²SCAN", "program": "our DFT code", "energy_above_hull_meV_per_atom": 0, "magnetic_order": "none"}, "notes_on_the_results": {"notes": ["Charges from +3 to −3 were calculated, in a supercell of 54 atoms whose images lie 10.3 Å apart. There, at one mean-value k-point, away from Γ, VASP relaxed 36 defect structures with PBEsol, and then, with r²SCAN, the best at each charge that the defect held. A relaxation stops, often at its first step in the second functional, once it is predicted to gain under 4 meV more in the first or 8 meV in the second, and that gain is counted. One that runs out of steps may have up to 50 meV left. The size correction (after Kumagai and Oba) uses a static permittivity of 7.1.", "VASP then ran HSE06 on four of the defect's structures and on the perfect cell, with the atoms held. Those are the states that were stable in r²SCAN or might become so, and the hybrid hasn't tested any other charge. The valence-band top is the perfect cell's highest level, moved by r²SCAN's step from its k-point to the true top, and the gap of 4.1 eV is HSE06's by our DFT code.", "As the Fermi level rises through the gap, the defect's charge goes from +1 to 0, then −1. (+1/0) lies 2.09 eV above the valence-band top and 2.00 eV below the conduction-band bottom. (0/−1) lies 4.01 eV above the valence-band top and 0.08 eV below the conduction-band bottom.", "Counting from the valence-band top, the study from r²SCAN's energies, in the same gap, has (+1/0) at 2.32 eV; (0/−1) at 4.01 eV.", "At a charge of +1, with two unpaired electrons and 90% of the atoms' spin on one V, it has 4 S at 2.27 to 2.30 Å, where Be had 4 S at 2.11 Å. At a charge of 0, with three unpaired electrons and 93% of the atoms' spin on one V, it has 4 S at 2.31 Å, where Be had 4 S at 2.11 Å. At a charge of −1, with four unpaired electrons and 91% of the atoms' spin on one V, it has 4 S at 2.34 Å, where Be had 4 S at 2.11 Å.", "The level (0/−1) lies so near the conduction-band bottom that the charge −1 may not be stable. HSE06 often makes so wide a gap too narrow, by a few tenths of an eV or, in the widest, by over 2 eV, so levels may lie further from one edge or both than is given, and one just inside the true gap may be missed."]}, "run_times": {"this_property": ["Our DFT code, r²SCAN single point (2 atoms, 7×7×7 k-mesh): 1 s on 4 vCPUs (Intel Xeon).", "Our DFT code, HSE06 single point with band energies (2 atoms, 6×6×6 k-mesh, bands at 2 k-points): 3 s on 16 vCPUs (AMD EPYC).", "Our DFT code, r²SCAN single point with band energies (2 atoms, 9×9×9 k-mesh, bands at 4 k-points): 2 s on 4 vCPUs (AMD EPYC).", "Our DFT code, r²SCAN DFPT Γ-point phonons, permittivity and Born charges with their ground state (2 atoms, 7×7×7 k-mesh, 8×8×8 k-mesh for the field's response in a reduced basis): 19 s on 4 vCPUs (AMD EPYC).", "pydefect, finite-size charge corrections, 41 runs: 2 to 4 s each on 4 vCPUs (AMD EPYC), summing to 1.7 min.", "Its runs, timed or not, include those on the perfect crystal, and the semilocal search for the defect's structures."]}}